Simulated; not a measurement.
{"formula": "Au4Sn2GeBi", "space_group": "I4/mmm", "property": "Bader charges", "method": {"name": "r²SCAN, with Bader's analysis of the density", "program": "our DFT code", "known_error": "In our tests on over 100 crystals, our DFT code's and VASP's mean charges of an element differed by 0.01 e in the median, and by about 0.3 e at most, in perchlorates, where our DFT code's match a calculation with all the electrons."}, "notes": ["Sites are numbered by element in the order of the structure's list, and are given only where an element's atoms differ by 0.05 e or more.", "A Bader charge is not an oxidation state: in a salt it's usually smaller, and in an alloy it also counts how the atoms share the space.", "Our own script averages the atoms' charges, and gives any maximum of the density on a bond between two like atoms of a non-metal or metalloid to those atoms.", "Electrons between the atoms, as in an electride, count as an atom's unless the density has a maximum there.", "The values leave out spin–orbit coupling."], "values": {"mean_charges_e": {"Au": -0.66, "Sn": 0.77, "Ge": 0.48, "Bi": 0.63}, "charges_of_unlike_sites_e": {"Au1": -0.62, "Au2": -0.7}, "mean_basin_volumes_Å3": {"Au": 25.0, "Sn": 20.5, "Ge": 17.7, "Bi": 23.9}}, "structure": {"cell": {"a": 5.699, "c": 11.253}, "sites": [["Au", "4c", 0, 0.5, 0], ["Au", "4e", 0, 0, 0.2317], ["Sn", "4d", 0, 0.5, 0.25], ["Ge", "2a", 0, 0, 0], ["Bi", "2b", 0, 0, 0.5]], "relaxed_in": "r²SCAN", "starting_structure": "a calculated one from the Alexandria database"}, "ground_state": {"method": "r²SCAN", "program": "our DFT code", "energy_above_hull_meV_per_atom": 91, "magnetic_order": "none"}, "notes_on_the_results": {"notes": ["The remaining notes are on the crystal's structure and ground state.", "The crystal's relaxation began in space group Fmmm with 8 atoms in the primitive cell, and ended within 0.03 Å of the higher symmetry of space group I4/mmm."]}, "run_times": {"this_property": ["Our DFT code, r²SCAN single point with Bader charges (8 atoms, 432 k-points): 39 s on 4 vCPUs (Intel Xeon)."]}}